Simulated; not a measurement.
{"formula": "CrMnFe6", "space_group": "R-3m", "property": "optical response and colour of a metal", "method": {"name": "r²SCAN", "program": "dft", "known_error": "In our tests on 21 metals, its reflectance near 633 nm missed the measured one by 4 percentage points in the median, but by 19 to 28 in copper, TiN and AuAl₂, and in an earlier test by 38 in VN."}, "notes": ["The spectrum is that of independent particles, without local fields or spin–orbit coupling. The free electrons' damping isn't calculated, but taken as 0.1 eV. The transitions between bands are smeared by 0.1 eV, and their lifetimes, which would smooth peaks and dips, are left out.", "A reflectance is a flat surface's at normal incidence, and the colour is that of its mirror reflection in daylight. They and ε are means over polarisations. The film is free-standing and has that mean ε, and the sunlight is AM1.5G. The sphere is far smaller than the wavelength, and a value for a range is a mean over photon energy.", "These are the figures of the magnetic order that is given, and can change much with that order. The plasma energy and colour can be far off if the moments are false.", "The lowest plasmon is taken as the first energy at which ε₁ rises through zero with an ε₂ under 2, or under 5 if that zero is sharp. The strongest peak of energy loss can lie far higher. Over 8 eV ε₁ often grazes zero, so the plasmon can be many eV wide, and another zero could have counted. Its energy hasn't been tested against measurement.", "The remaining notes are on the crystal's structure and ground state.", "r²SCAN puts the magnetic metals Cr, Fe and Co too low in energy beside many of their compounds, so one that has been made can seem unstable, most of all where that element is among its competing phases.", "r²SCAN can give a metal moments that are too large, or that the real one lacks, and can choose the wrong order."], "structure": {"cell": {"a": 4.099, "c": 19.961}, "sites": [["Cr", "3a", 0, 0, 0], ["Mn", "3b", 0, 0, 0.5], ["Fe", "6c", 0, 0, 0.1239], ["Fe", "6c", 0, 0, 0.2485], ["Fe", "6c", 0, 0, 0.3746]], "relaxed_in": "r²SCAN", "starting_structure": "a calculated one from the Alexandria database"}, "values": {"unscreened_plasma_energy_of_free_electrons_eV": 3.55, "least_unscreened_plasma_energy_over_polarisations_eV": 3.21, "polarisation_of_plasmon_and_onset": "across c", "lowest_plasmon_eV": 9.0, "interband_onset_eV": null, "reflectance_percent": {"450 nm": 57, "550 nm": 59, "633 nm": 61, "650 nm": 60}, "permittivity_at_633_nm": {"ε1": -0.25, "ε2": 32}, "interband_ε2": {"0.5 eV": 72, "0.75 eV": 64, "1 eV": 47, "1.25 eV": 39, "1.5 eV": 32, "2 eV": 32, "3 eV": 18, "5 eV": 6.9}, "plasmonic_quality_−ε1/ε2_at_633_nm": 0.01, "colour_CIELAB": {"L*": 82, "a*": 0, "b*": 3, "C*": 3}, "sunlight_absorbed_by_an_opaque_piece_percent": 37, "daylight_through_a_10_nm_film_percent": 17, "width_of_hyperbolic_range_eV": 0.0, "absorption_of_a_small_sphere_in_water_um2_per_um3": {"400 to 700 nm": 12, "700 to 1350 nm": 4.0}, "mean_interband_ε2_from_800_to_2500_nm": 50}, "ground_state": {"method": "r²SCAN", "program": "dft", "energy_above_hull_meV_per_atom": 97, "magnetic_order": "ferrimagnetic"}, "notes_on_the_results": {"notes": ["The free electrons' plasma energy is 3.55 eV (3.7 across c and 3.2 along c). The plasmon is given for light polarised across c, where the crystal conducts best. With the transitions between bands, the lowest plasmon lies at 9.00 eV, where that polarisation's ε₁ rises through zero and ε₂, with the free electrons' part, is 2.0. With such a loss a zero counts only if its width is under a fifth of its energy, and this one's width is 1.63 eV.", "For light polarised across c, the ε₂ of the transitions between bands is already over 1 at 0.3 eV, the lowest energy that is looked at, so no onset is given. A clear window, in which it stays under 1 just above the plasmon, is looked for only where the plasmon lies under 5 eV.", "At 633 nm, by axis, ε is −0.74 + 29i across c and 0.72 + 38i along c. Depending on the polarisation, it reflects 60% across c and 63% along c, a contrast of 4 points by the unrounded values.", "The absorption of a small sphere of it in water has no strong, clear peak between 0.5 and 5 eV, but rises to 74 μm² per μm³ by 5 eV. The sphere's plasmon needs ε₁ near −3.5 and a small ε₂.", "From 1.11 eV to 1.96 eV, ε₁ is negative for one polarisation and positive for another, and that is the widest of several such stretches. But to count as hyperbolic it has to be larger in size than ε₂ in both, and no such range is 0.05 eV wide. Within that stretch it comes nearest at 1.58 eV, where ε is −4.3 + 30i across c and 4.2 + 30i along c."]}, "run_times": {"this_property": ["r²SCAN single point with independent-particle optics (8 atoms, 864 k-points, 144 bands, k·p interpolation between the k-points, spin-polarised): 4.5 min on 4 vCPUs (AMD EPYC)."]}}